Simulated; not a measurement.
{"formula": "Yb2O2(SO4)", "space_group": "C2/c", "property": "magnetic ground state among collinear orders", "method": {"name": "r²SCAN", "program": "dft", "known_error": "On compounds of Ce, Yb and the actinides in our tests, it told rightly whether a magnet has a net moment or is an antiferromagnet in 29 of 41, and gave moments to 30 of 43 that have no magnetic order. Its competing phases and elements may have used any of our builds. Put on one zero, their energies agreed within 0.13 meV per atom in nine of ten, but about one magnetic run in fifty ended in another state."}, "notes": ["The moments are spins alone, and a site's is that within a sphere whose radius is about 0.4 of its atom's shortest bond.", "A label such as O3 counts that element's sites, in the structure's order.", "The values with spin–orbit coupling rest on a further run, with no atom moved and the spins started along c. All the others leave it out.", "r²SCAN binds trivalent Yb too weakly, by about 0.6 eV for each Yb atom beyond its usual error, and divalent YbCl₂ by 0.4, in our tests against measurement. It also puts Yb's filled 4f levels too high, which narrows the gap of a compound of divalent Yb or closes it.", "Beside the open 4f shell of trivalent Ce, Eu or Yb, the gap in r²SCAN usually opens at the 4f levels, and was 4 to 8 times too narrow in our tests on five oxides."], "caution": "Some of these results are doubtful; see the notes after them.", "structure": {"cell": {"a": 13.239, "b": 4.105, "c": 7.899, "beta": 108.11}, "sites": [["Yb", "8f", 0.1715, 0.0118, 0.084], ["S", "4e", 0, 0.4475, 0.25], ["O", "8f", 0, 0.2325, 0.0986], ["O", "8f", 0.0958, 0.3497, 0.7997], ["O", "8f", 0.2447, 0.4774, 0.6228]], "relaxed_in": "r²SCAN", "starting_structure": "a guess, made by putting other elements into another crystal's structure, and relaxing or resizing it with learned potentials"}, "values": {"magnetic_order": "ferromagnetic", "kind_of_order_is_decided_in_this_method": false, "net_moment_μB_per_formula_unit": 2.0, "magnetisation_T": 0.23, "site_moments_μB": {"Yb": 0.92, "O3": 0.07}, "with_spin_orbit": {"sizes_of_spin_moments_μB": {"Yb": 0.85}, "net_spin_moment_μB_per_formula_unit": 1.83}, "without_it_on_the_same_k_points": {"sizes_of_spin_moments_μB": {"Yb": 0.92}, "net_spin_moment_μB_per_formula_unit": 2.0}, "list_of_orders": [{"order": "parallel spins", "energy_meV_per_magnetic_atom": 0}, {"order": "spins opposed in none of the Yb–Yb pairs at 3.41 Å, none at 3.47 Å and all at 4.32 Å", "energy_meV_per_magnetic_atom": 0.0}, {"order": "spins opposed in all of the Yb–Yb pairs at 3.41 Å, none at 3.47 Å and all at 4.32 Å", "energy_meV_per_magnetic_atom": 1.6}, {"order": "spins opposed in all of the Yb–Yb pairs at 3.41 Å, none at 3.47 Å and none at 4.32 Å", "energy_meV_per_magnetic_atom": 1.6}]}, "ground_state": {"method": "r²SCAN", "program": "dft", "energy_above_hull_meV_per_atom": 0}, "notes_on_the_results": {"notes": ["By their coarse meshes of k-points, the list's energies can be several meV off.", "Learned potentials relaxed some other structures of this formula and put them higher, and DFT didn't calculate them, so one may still be lower.", "The magnetic order is undecided, since the lowest states are too close to rank with confidence. One of them has opposed spins and no net moment, and the values are for another.", "This is the lowest state found from 11 collinear starts. The list's distances and energies, per Yb, are from rougher runs with fewer k-points, on the structure relaxed from parallel spins. With the full k-points, and relaxed only where that promised a gain, the best other state lies within 0.1 meV per Yb of it. In the rougher runs, an opposed order at +2.6 meV per Yb has a gap in r²SCAN that is 0.26 eV wider than parallel spins'. The list leaves out further states, from +1.6 up."]}}